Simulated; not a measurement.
{"formula": "Ca3Al2N4", "space_group": "C2/c", "property": "orbital make-up of the electronic states", "method": {"name": "r²SCAN, with Löwdin's projections of the states", "program": "our DFT code", "known_error": "In our tests on 61 crystals, our DFT code and VASP agreed within 0.05 eV on a centre and 1 point on a share nine times in ten, but another choice of orbitals often changes a share by 10 to 60% of itself, and typically moves a centre by 0.1 eV, or by 0.3 for an early metal's d and 0.7 for a metal's p."}, "notes": ["Our DFT code projects the states on free atoms' orbitals, made orthogonal by Löwdin's method, and our own script averages over energy, so counts and shares are approximate.", "A shell's centre is the mean energy of the middle 80% of its filled states, over all its element's atoms, and its marks are the means around their 10% and 90% points. Its count includes its share of the bonds, so a formally empty shell has one too.", "What a shell has below the lowest energy that is counted, as in the 2s bands of N, O and F, is left out, so its count can be short.", "Energies are from the valence-band top, and states are counted down to −12 eV. A shell may have gaps between its marks, so its centre is a mean and needn't be a level. Weight in a distant band can pull a mark far out, and the centre too.", "The shares of the highest filled and the lowest empty state are means over any states that are degenerate with them. Those within 0.3 eV can differ, since a flatter band nearby can outweigh that state.", "The rest of the states lies in shells that aren't named, such as most elements' outer s, or in no orbital, as between the atoms. Most metals' empty p shells aren't projected on, so their neighbours' counts and shares take in part of that weight.", "The empty d shell of Ca is projected on for the shares, and not for the counts.", "The d shell of Ca is wide enough to take in part of the neighbours' states, so its weight in the filled states can be too high.", "The remaining notes are on the crystal's structure and ground state.", "The gap in r²SCAN is typically 20 to 30% too narrow, by our tests."], "structure": {"cell": {"a": 10.553, "b": 8.231, "c": 5.494, "beta": 92.14}, "sites": [["Ca", "4e", 0, 0.1012, 0.25], ["Ca", "8f", 0.1156, 0.3619, 0.5458], ["Al", "8f", 0.2048, 0.1187, 0.912], ["N", "8f", 0.1221, 0.319, 0.0194], ["N", "8f", 0.1632, 0.0734, 0.5816]], "relaxed_in": "r²SCAN", "starting_structure": "a measured one from the Crystallography Open Database"}, "values": {"filled_shells": {"Al 3p": {"electrons_per_atom": 0.9, "centre_eV": -2.72, "lower_mark_eV": -3.9, "upper_mark_eV": -1.4}, "N 2p": {"electrons_per_atom": 4.7, "centre_eV": -1.72, "lower_mark_eV": -3.9, "upper_mark_eV": -0.5}}, "shares_within_0.3_eV_of_the_valence_band_top_percent": {"N 2p": 90, "Ca 3d": 5, "Al 3p": 1, "the rest": 4}, "shares_within_0.3_eV_of_the_conduction_band_bottom_percent": {"Ca 3d": 83, "N 2p": 6, "Al 3p": 4, "the rest": 6}, "shares_of_the_highest_filled_state_percent": {"N 2p": 94, "Ca 3d": 2, "the rest": 3}, "shares_of_the_lowest_empty_state_percent": {"Ca 3d": 84, "N 2p": 5, "Al 3p": 5, "the rest": 6}}, "ground_state": {"method": "r²SCAN", "program": "our DFT code", "energy_above_hull_meV_per_atom": 0, "magnetic_order": "none"}, "run_times": {"this_property": ["Our DFT code, r²SCAN single point with density of states, 2 runs (18 atoms, 80 k-points, 810-point k-mesh for the density of states): 30 to 31 s each on 16 vCPUs (Intel Xeon).", "Of these, the runs added for the analysis of the shells used 8.0 vCPU-minutes.", "Of these, the runs added for the analysis of the band edges used 8.3 vCPU-minutes."]}}